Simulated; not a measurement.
{"formula": "YPd2Ga", "space_group": "R-3m", "property": "Bader charges", "method": {"name": "r²SCAN, with Bader's analysis of the density", "program": "our DFT code", "known_error": "In our tests on over 100 crystals, our DFT code's and VASP's mean charges of an element differed by 0.01 e in the median, and by about 0.3 e at most, in perchlorates, where our DFT code's match a calculation with all the electrons."}, "notes": ["A Bader charge is not an oxidation state: in a salt it's usually smaller, and in an alloy it also counts how the atoms share the space.", "Our own script averages the atoms' charges, and gives any maximum of the density on a bond between two like atoms of a non-metal or metalloid to those atoms.", "Electrons between the atoms, as in an electride, count as an atom's unless the density has a maximum there."], "caution": "The crystal's structure or ground state is in some doubt; see the notes after the results.", "values": {"mean_charges_e": {"Y": 1.76, "Pd": -0.98, "Ga": 0.21}, "mean_basin_volumes_Å3": {"Y": 15.1, "Pd": 21.8, "Ga": 16.1}}, "structure": {"cell": {"a": 4.394, "c": 13.416}, "sites": [["Y", "3a", 0, 0, 0], ["Pd", "6c", 0, 0, 0.2151], ["Ga", "3b", 0, 0, 0.5]], "relaxed_in": "r²SCAN", "starting_structure": "a calculated one from the Alexandria database"}, "ground_state": {"method": "r²SCAN", "program": "our DFT code", "energy_above_hull_meV_per_atom": 57, "magnetic_order": "none"}, "notes_on_the_results": {"notes": ["The remaining notes are on the crystal's structure and ground state.", "The crystal lies 57 meV per atom above another structure of this formula, one from the Materials Project in space group Pnma."]}, "run_times": {"this_property": ["Our DFT code, r²SCAN single point with Bader charges (4 atoms, 2,700 k-points): 18 s on 4 vCPUs (Intel Xeon)."]}}